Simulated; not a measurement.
{"formula": "Os", "space_group": "P6_3/mmc", "property": "sound speeds, the Debye temperature, and rough estimates of the thermal conductivity", "method": {"name": "Christoffel's equation for sound, starting from the crystal as relaxed in r²SCAN+D3", "program": "dft", "run_in": "r²SCAN+D3", "by_quantity": ["Debye temperature, longitudinal speed of sound, transverse speed of sound: r²SCAN+D3, from the elastic constants"], "in_general": "The elastic constants, from strained cells in the ground state's own method, give the speeds and the Debye temperature. Cahill's model gives the conductivity of a glass, and Slack's formula a rough one for the crystal, with no scattering calculated and the anharmonicity guessed from Poisson's ratio. In our test on 51 measured crystals, with r²SCAN's elastic constants, Slack's was typically off by a factor of 2.6, either way. The ground state's own program gives the stresses. Our own scripts fit the elastic constants to them, and apply the published formulas."}, "structure": {"cell": {"a": 2.73, "c": 4.307}, "sites": [["Os", "2c", "1/3", "2/3", 0.25]], "relaxed_in": "r²SCAN+D3", "starting_structure": "a measured one from the Crystallography Open Database"}, "values": {"longitudinal_sound_speed_of_a_polycrystal_in_km/s": 6.02, "shear_sound_speed_of_a_polycrystal_in_km/s": 3.56, "Debye_mean_of_the_sound_speeds_in_km/s": 3.94, "highest_sound_speed_in_any_direction_in_km/s": 6.33, "lowest_sound_speed_in_any_direction_in_km/s": 3.51, "acoustic_impedance_of_a_polycrystal_in_MRayl": 136.9, "Debye_temperature_from_the_elastic_constants_in_K": 488, "least_lattice_thermal_conductivity_at_300_K_by_Cahill's_model_in_W/(m_K)": 1.08, "lattice_thermal_conductivity_at_300_K_by_Slack's_formula_in_W/(m_K)": null}, "notes_on_the_results": {"notes": ["Sound, from the elastic constants by the DFT code's r²SCAN+D3: in a polycrystal 6.02 km/s lengthwise and 3.56 in shear, from a bulk modulus of 441 GPa, a shear modulus of 288 GPa and a density of 22.73 g/cm³. Its acoustic impedance is 136.9 MRayl.", "The three waves' speeds in km/s are 5.96, 3.52 and 3.51 along a; 6.33, 3.51 and 3.51 along c. Over all directions they range from 3.51 to 6.33.", "Debye temperature: 488 K, from a mean speed of 3.94 km/s, which is over the single crystal's directions and weights the slowest waves most.", "Cahill's model gives 1.08 W/(m K) at 300 K for the conductivity that its lattice would have as a glass, which is roughly the least that it could have.", "In r²SCAN+D3 it is a metal, whose electrons carry and scatter heat, so Slack's estimate is left out."]}, "run_times": {"this_calculation": ["r²SCAN+D3 relaxation in a fixed cell for the elastic constants, 4 runs (2 atoms, 17,100 k-points): from 7 s (1 step) to 97 s (3 steps) on 16 vCPUs, summing to 2.4 min."]}}